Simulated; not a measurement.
{"formula": "Cs2SbBr5", "space_group": "I4mm", "property": "effective masses", "method": {"name": "r²SCAN+rVV10 without spin–orbit coupling or phonons, as the bare bands' conductivity masses, averaged over each edge's carriers at 300 K", "program": "The DFT code and BoltzTraP2 26.3.1", "known_error": "In our tests against HSE06 with spin–orbit coupling, r²SCAN's mean masses were 8% off for the electrons of 12 semiconductors and 13% off for the holes of nine, which were mostly too light."}, "notes": ["A carrier's mass is the harmonic mean over directions.", "The distance to the next band is the least at one k-point, among the states within 0.1 eV of the edge.", "Spin–orbit coupling on its heavy atoms can change the masses markedly.", "Values are capped at 50 mₑ. A heavier mass is only rough, and the interpolation's noise can make it far too light.", "Coordinates of k are in the reciprocal axes of the conventional cell.", "The remaining notes are on the crystal's structure and ground state.", "The gap of a halide in r²SCAN+rVV10 is typically 25 to 35% too narrow, by our tests."], "structure": {"cell": {"a": 8.024, "c": 9.721}, "sites": [["Cs", "4b", 0, 0.5, 0], ["Sb", "2a", 0, 0, 0.2574], ["Br", "2a", 0, 0, 0.9972], ["Br", "8c", 0.2459, 0.2459, 0.2488]], "relaxed_in": "r²SCAN+rVV10", "starting_structure": "a calculated one from the Alexandria database"}, "values": {"electron_mass_mₑ": 1.1, "electron_masses_by_direction_mₑ": {"in the ab plane": 1.1, "along c": 0.94}, "electron_density_of_states_mass_mₑ": 1.0, "effective_density_of_conduction_states_at_300_K_per_cm3": 2.5e+19, "conduction_bottom_at": "Γ", "distance_to_the_next_conduction_band_eV": 0.76, "hole_mass_mₑ": 1.9, "hole_masses_by_direction_mₑ": {"in the ab plane": 1.2, "along c": "over 50"}, "hole_density_of_states_mass_mₑ": 4.6, "effective_density_of_valence_states_at_300_K_per_cm3": 2.4e+20, "valence_top_at": "zone-boundary point k = (0.5, 0.5, 0.5)", "distance_to_the_next_valence_band_eV": 0.63}, "ground_state": {"method": "r²SCAN+rVV10", "program": "dft", "energy_above_hull_meV_per_atom": 27, "magnetic_order": "none"}, "notes_on_the_results": {"notes": ["Holes, whose edge lies at the zone-boundary point k = (0.5, 0.5, 0.5): 1.24 mₑ in the ab plane and 250 along c, with a harmonic mean of 1.85. Their density-of-states mass, with all bands and valleys, is 4.57 mₑ. At the edge's own wavevector, the next band lies 0.97 eV lower. Among the states within 0.1 eV of the edge, that vertical distance falls to about 0.63 eV."]}, "run_times": {"this_property": ["r²SCAN+rVV10 single point with band energies (8 atoms, 3×3×3 k-mesh, bands at 27 k-points): 14 s on 4 vCPUs (Intel Xeon).", "r²SCAN+rVV10 single point with band energies, 4 runs (8 atoms, 3×3×3 k-mesh): from 9 s (bands at 157 k-points) to 24 s (bands at 320 k-points) on 16 vCPUs (AMD EPYC), summing to 69 s.", "BoltzTraP2, band interpolation and Boltzmann transport (8 atoms, 2 bands, 397 irreducible k-points): 4 s on 4 vCPUs (AMD EPYC).", "Together these used 20 vCPU-minutes."]}}